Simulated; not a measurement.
{"material": "A free film of α-PbO₂-type (Pbcn) SnO2 with (110) faces, 6 layers of cations thick, at its crystal's own lattice, bare", "series": ["A free film of a compound in the phase α-PbO₂-type (Pbcn) with (110) faces, 6 layers of cations thick, at its crystal's own lattice, bare. What changes is the compound.", "A free film of α-PbO₂-type (Pbcn) SnO2 with (110) faces, at its crystal's own lattice, bare. What changes is the thickness."], "method": "Plane-wave PAW DFT in VASP 6.6.1, with static nuclei and a 600 eV cutoff, on a neutral periodic film of Sn24O48 with 14 Å of vacuum and a dipole correction. It was cut from the crystal's r²SCAN+rVV10 structure (indexed on a cell of 4.724, 5.730 and 5.230 Å at 90.0°, 90.0° and 90.0°), with a face of 5.230 × 7.427 Å at 90.0°. Energies are on a 2×2 k-mesh that is shifted off Γ. Levels are on a 4×2 one with Γ, which can miss a band's edge, and so are HSE06's energies, as differences from r²SCAN+rVV10's. One-shot HSE06 is HSE06's energy and levels on r²SCAN+rVV10's orbitals, without self-consistency. There is no vibrational energy, substrate or electrode. The learned potential PET-MAD, with an electrostatic term of ours, relaxed 393 arrangements of a face on 2 cuts of the crystal, with the inside held, and then 15 whole films. With its steps, r²SCAN+rVV10 relaxed 1 structure. No larger cell was searched, and no other phase unless the film fell into it. Every atom was free, with no symmetry. The other functionals' values are single points on that structure and on its crystal's. By our own marks, a film keeps its phase if at most a twentieth of its middle layers' bonds break, as few are new, and as vectors they lie within 0.35 Å of the crystal's on average. A bond that moves by over 1.2 Å counts as broken.", "known_errors": ["r²SCAN+rVV10's bare surface energies, as means over Wulff shapes, against 17 measured on oxides, nearly all by calorimetry on powders: 28% off on average (our mark is 25%), and 7 are too large in size; the changes between them are 79% off (mark 50%), and 37 of 49 go the right way. This missed our marks. The measurements disagree too: monoclinic ZrO2 has 3.45 J/m² by its heat of solution (Radha et al., 2009), and 1.93 by that of adsorbing water (Drazin and Castro, 2015).", "r²SCAN+rVV10's shifts of the outer atoms, against 18 from diffraction on TiO2, Al2O3, MgO and ZnO: 64% off on average (our mark is 40%), and 12 are too large in size; 16 of 18 have the right sign. This missed our marks.", "The crystals' ionisation energies in HSE06, one-shot or self-consistent, against 9 from photoemission on oxides and GaN: 7% off on average (our mark is 10%), and 3 are too large in size; the changes between them are 71% off (mark 50%), and 24 of 27 go the right way. This missed our marks.", "A search with twice the effort, from another seed, found a lower form, by over 0.02 J/m², in 0 of 40 bare films that keep their phase. The largest gain was 0.00 J/m², or 0% of their mean surface energy.", "The records give the forms so found, but a film with no such start may have missed as much.", "In PBEsol, Quantum ESPRESSO's energies for each area differ from VASP's by 1.1% on average, in 82 of our bare films.", "On average over the 16 of our bare SnO2 films that had both, one-shot HSE06 differs from self-consistent HSE06 by 1.1% in the energy for each area, +0.05 eV (+0.6%) in the ionisation energy and +0.01 eV (+0.5%) in the gap."], "thickness_at_the_crystal's_density_nm": 2.19, "r²SCAN+rVV10_phase": "Of the 60 bonds that its middle has as cut, it has broken 0, and it has made 0 new. As vectors they lie 0.01 Å from the crystal's. The coordination there is 6.0. So it keeps its phase.", "energies": {"about": "The film's energy over that of its crystal, for the area of its two faces, so it's their mean.", "surface_energy_J_per_m2": {"r²SCAN+rVV10": 1.717, "r²SCAN": 1.506, "PBEsol": 1.349, "LDA": 1.532, "one-shot HSE06": 1.403, "spread_as_percent_of_the_main_value": 21}, "the_compound's_usual_phase": "rutile (P4₂/mnm)", "the_film's_energy_over_that_phase's_crystal_meV_per_cation": {"r²SCAN+rVV10": 388.2, "r²SCAN": 354.7, "PBEsol": 315.0, "LDA": 346.3, "one-shot HSE06": 343.0}, "its_own_crystal's_part_of_that_meV_per_cation": {"r²SCAN+rVV10": 41.3, "r²SCAN": 50.4, "PBEsol": 42.4, "LDA": 36.8, "one-shot HSE06": 59.5}}, "r²SCAN+rVV10_stress": {"about": "The film's stress beyond its crystal's, as the mean of its two faces. It's positive where a face would shrink, and x is along the cell's first axis.", "surface_stress_N_per_m": {"xx": -1.85, "yy": -1.13, "xy": 0.0}}, "levels_eV": {"the_top's_vacuum_over_the_bottom's": {"r²SCAN+rVV10": 0.0, "r²SCAN": 0.0, "PBEsol": 0.0, "LDA": 0.0}, "about_the_edges": "Against the vacuum beside each face. The film's own edges are its last filled and first empty levels, wherever in the film they lie. The crystal's edges are those of the bulk, placed by the mean potential at the middle layers' cations, so they leave out surface states and confinement.", "the_film's_own_edges": {"r²SCAN+rVV10": {"top": {"ionisation_energy": 7.44, "electron_affinity": 5.75}, "bottom": {"ionisation_energy": 7.44, "electron_affinity": 5.75}, "gap": 1.69}, "one-shot HSE06": {"top": {"ionisation_energy": 8.31, "electron_affinity": 5.55}, "bottom": {"ionisation_energy": 8.31, "electron_affinity": 5.55}, "gap": 2.76}}, "the_crystal's_edges": {"r²SCAN+rVV10": {"top": {"ionisation_energy": 7.91, "electron_affinity": 5.81}, "bottom": {"ionisation_energy": 7.91, "electron_affinity": 5.81}, "gap": 2.1}, "one-shot HSE06": {"top": {"ionisation_energy": 8.77, "electron_affinity": 5.6}, "bottom": {"ionisation_energy": 8.76, "electron_affinity": 5.59}, "gap": 3.17}}}, "r²SCAN+rVV10_structure": {"about": "Coordinations are Hoppe's effective ones, with their weighted bond lengths. An anion's charge is Bader's, with its hydrogens'. A face's anions are those down to 1.2 Å under its outer layer of cations.", "space_group_within_0.05_A": "P2_1/c", "its_cut_leaves_two_like_faces": true, "the_crystal": {"coordination": 6.0, "bond_A": 2.063, "bader_charge_e": 2.6, "anions": ["8 O on 3 cations at 2.07 Å, -1.30 e"]}, "layers_of_cations_from_the_top": {"coordination": [5.4, 5.9, 6.0, 6.0, 5.9, 5.4], "bond_A": [2.048, 2.06, 2.063, 2.063, 2.06, 2.048], "bader_charge_e": [2.52, 2.6, 2.6, 2.6, 2.6, 2.52]}, "spacings_between_them_A": [3.627, 3.636, 3.643, 3.635, 3.627], "their_changes_from_the_crystal's_percent": [-0.5, -0.3, -0.1, -0.3, -0.5], "each_face's_anions_and_any_foreign_ones_inside": {"top": ["2 O on 2 cations at 2.00 Å, -1.19 e", "4 O on 3 cations at 2.06 Å, -1.27 e"], "bottom": ["2 O on 2 cations at 2.00 Å, -1.19 e", "4 O on 3 cations at 2.06 Å, -1.27 e"]}, "cell_A": [[5.23, 0.0, 0.0], [0.0, 7.427, 0.0], [0.0, 0.0, 34.7]], "fractional_positions": {"O": "0.9398 0.0664 0.7977; 0.5573 0.5664 0.7977; 0.0735 0.6908 0.7781; 0.4236 0.1908 0.7781; 0.5709 0.8805 0.7510; 0.9262 0.3805 0.7510; 0.0718 0.0064 0.7243; 0.4252 0.5065 0.7243; 0.9154 0.6630 0.6944; 0.5817 0.1630 0.6944; 0.0788 0.2958 0.6703; 0.4182 0.7958 0.6703; 0.9210 0.9815 0.6439; 0.5760 0.4815 0.6439; 0.4228 0.1111 0.6218; 0.0742 0.6111 0.6218; 0.9199 0.2656 0.5882; 0.5771 0.7655 0.5882; 0.0781 0.8936 0.5654; 0.4189 0.3936 0.5653; 0.5769 0.0799 0.5395; 0.9202 0.5799 0.5395; 0.4206 0.7075 0.5169; 0.0764 0.2075 0.5169; 0.5765 0.3626 0.4830; 0.9206 0.8626 0.4830; 0.0769 0.4902 0.4605; 0.4202 0.9902 0.4605; 0.5781 0.6765 0.4346; 0.9190 0.1765 0.4346; 0.4200 0.3046 0.4118; 0.0771 0.8046 0.4118; 0.9228 0.4592 0.3782; 0.5743 0.9592 0.3782; 0.0760 0.0888 0.3561; 0.4210 0.5888 0.3561; 0.9183 0.7745 0.3297; 0.5788 0.2745 0.3297; 0.0817 0.4074 0.3056; 0.4154 0.9074 0.3056; 0.9253 0.0640 0.2757; 0.5719 0.5639 0.2757; 0.4262 0.1899 0.2490; 0.0710 0.6899 0.2490; 0.5735 0.8796 0.2219; 0.9236 0.3796 0.2219; 0.0573 0.0040 0.2023; 0.4398 0.5039 0.2023", "Sn": "0.2331 0.9404 0.7756; 0.2640 0.4404 0.7756; 0.7438 0.6339 0.7479; 0.7533 0.1339 0.7479; 0.2521 0.0416 0.6737; 0.2450 0.5416 0.6737; 0.7496 0.2375 0.6408; 0.7474 0.7375 0.6408; 0.2492 0.6385 0.5697; 0.2478 0.1385 0.5697; 0.7485 0.8355 0.5353; 0.7485 0.3355 0.5353; 0.2485 0.2347 0.4647; 0.2485 0.7347 0.4647; 0.7479 0.4316 0.4303; 0.7492 0.9316 0.4303; 0.2496 0.3328 0.3592; 0.2474 0.8328 0.3592; 0.7521 0.5287 0.3263; 0.7451 0.0287 0.3263; 0.2533 0.4364 0.2521; 0.2439 0.9364 0.2521; 0.7640 0.1300 0.2244; 0.7331 0.6299 0.2244"}}, "run_times": ["a crystal's r²SCAN+rVV10 relaxation in VASP, with steps from PET-MAD, 2 runs (6 to 12 atoms): 398 to 861 s each on 16 vCPUs (AMD EPYC).", "a search of the faces with the learned potential PET-MAD, 3 runs (72 atoms): 135 to 244 s each on 16 vCPUs (AMD EPYC, Intel Xeon).", "a film's r²SCAN+rVV10 relaxation in VASP, with steps from PET-MAD (72 atoms): 1,439 s on 32 vCPUs (Intel Xeon).", "relaxations with the learned potential PET-MAD (72 atoms): 23 s on 8 vCPUs (AMD EPYC).", "a film's single points in VASP, in r²SCAN+rVV10, r²SCAN, PBEsol and the LDA, with Bader's charges by critic2 (72 atoms): 2,957 s on 32 vCPUs (AMD EPYC).", "a film's one-shot HSE06 single point in VASP, after one in r²SCAN+rVV10 (72 atoms): 4,566 s on 32 vCPUs (AMD EPYC).", "a crystal's single points in VASP, in r²SCAN+rVV10, r²SCAN, PBEsol and the LDA, with Bader's charges by critic2 (12 atoms): 694 s on 8 vCPUs (AMD EPYC).", "a crystal's one-shot HSE06 single point in VASP, after one in r²SCAN+rVV10, 3 runs (6 to 12 atoms): 343 to 793 s each on 16 vCPUs (AMD EPYC).", "a crystal's single points in VASP, in r²SCAN+rVV10, r²SCAN, PBEsol and the LDA, with Bader's charges by critic2, 2 runs (6 to 12 atoms): 265 to 864 s each on 16 vCPUs (Intel Xeon)."]}